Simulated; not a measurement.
{"formula": "TbRh2Si2", "space_group": "I4/mmm", "property": "surface energy and work function", "of": {"face": "(1 0 1)", "terminations": ["Rh, with Si at 0.48 Å beneath it as cut", "Tb, with Rh at 0.94 Å beneath it as cut"]}, "method": {"name": "r²SCAN on a slab", "program": "our DFT code", "known_error": "In our r²SCAN tests, work functions were 0.2 eV too low on average and up to 0.7 (37 faces of 16 crystals), and five elements' mean surface energies within 21% of measurement; compounds' are untested."}, "notes": ["The surface stress is rough: in our test on one face of a metal, it went from 0.8 to 1.9 N/m with the mesh and the thickness.", "The cut breaks 18.4 Tb–Rh (3.21 Å), 18.4 Tb–Si (3.11 Å), 9.2 Rh–Rh (2.86 Å) and 9.2 Rh–Si (2.39 Å) bonds per nm², for the two new faces together.", "The slab's two sides differ, so its energy and stress are their means, and any pair of numbers is in the order of the terminations.", "The slab is bare and stoichiometric. A learned potential (PET-OMat) chose its cut and starting positions, from which r²SCAN relaxed it, with its middle held. A reconstruction may have been missed, and no other thickness was tried.", "The remaining notes are on the crystal's structure and ground state.", "Tb is calculated as trivalent, with its 4f electrons held in the core, so their moment and levels are left out. Its PAW file is pslibrary's, regenerated with an added f projector that was set by agreement with VASP."], "values": {"mean_surface_energy_J_per_m2": 2.09, "work_function_eV": [4.8, 2.62], "mean_tensile_surface_stress_averaged_over_directions_N_per_m": 1.0, "outer_atoms_move_out_from_slab_middle_A": [{"Rh": -0.18}, {"Tb": -0.2}]}, "structure": {"cell": {"a": 4.041, "c": 9.962}, "sites": [["Tb", "2a", 0, 0, 0], ["Rh", "4d", 0, 0.5, 0.25], ["Si", "4e", 0, 0, 0.3774]], "relaxed_in": "r²SCAN", "starting_structure": "a measured one from the Crystallography Open Database", "slab": {"atoms": 20, "thickness_A": 15.0, "surface_cell": {"a": 4.04, "b": 5.74, "gamma": 110.6}}}, "ground_state": {"method": "r²SCAN", "program": "our DFT code", "energy_above_hull_meV_per_atom": 0, "magnetic_order_without_4f_moments": "none"}, "notes_on_the_results": {"notes": ["Another cut of this face gives 2.11 J/m²."]}, "run_times": {"this_property": ["The learned potential PET-OMat, first guess at the structure, which DFT may not use (5 atoms): 16 s on 4 vCPUs (AMD EPYC).", "The learned potential PET-OMat, screening and relaxations of candidate slabs, 3 runs (at most 112 atoms): from 38 s (1 face) to 1.9 min (13 faces) on 16 vCPUs (AMD EPYC), summing to 3.5 min.", "Our DFT code, r²SCAN relaxation in a fixed cell, 5 runs (cell with vacuum): from 21 s (15 atoms, 81 k-points, 5 steps) to 62 s (40 atoms, 36 k-points, 6 steps) on 16 vCPUs (AMD EPYC), summing to 3.7 min.", "Our DFT code, r²SCAN single point, 4 runs: from 14 s (5 atoms, 14×14×14 k-mesh) to 64 s (5 atoms, 2,548 k-points) on 4 vCPUs (AMD EPYC), summing to 3.0 min.", "Our DFT code, r²SCAN single point, 6 runs: from 18 s (10 atoms, 1,372 k-points) to 63 s (30 atoms, 98 k-points, cell with vacuum) on 16 vCPUs (AMD EPYC), summing to 4.4 min.", "Together these used 3.3 vCPU-hours.", "These runs were for 5 cuts of its faces together."]}}